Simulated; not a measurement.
{"formula": "BaCaCoN2", "space_group": "C2/m", "property": "lattice thermal conductivity", "of": {"temperature_K": 300}, "method": {"name": "the phonons' Boltzmann equation with three-phonon, four-phonon and isotope scattering but none by spins, and wave-like tunnelling between branches, on forces from r²SCAN", "program": "The DFT code, phono3py 4.13 and FourPhonon 1.3, with our own scripts for the force constants", "known_error": "In our test of r²SCAN near 300 K on 44 crystals that are bonded in three dimensions, it lay typically 13% above single crystals' measured values and 50% above polycrystals', and one in ten was off by a factor of 2. None of those was a metal or a magnet, or held hydrogen."}, "notes": ["Ba and Ca are ordered here on sites with like surroundings, over which a real sample may mix them at random. The conductivity is the ordered model's. Scattering by disorder is left out, so the disordered alloy's may be several times lower, above all where it mixes unlike masses.", "The conductivity is a mean over directions, for the perfect lattice as it is at 0 K, whether or not that survives to this temperature.", "The force constants were fitted to the forces in 142 randomly displaced supercells, with Born charges found by perturbation theory with PBEsol+U, on the crystal as relaxed in that, with a U of 3.32 eV on Co.", "The forces are those of the antiferromagnetic state that was calculated, at 0 K. Heat that the spins carry is left out, and so is their scattering of phonons. That scattering would lower the lattice's part, above all where the spins are disordered. In our test at 300 K, MnF₂, MnO and MnTe, and NiO and Fe₂O₃ with a U, came out at 0.7 to 1.4 times their measured conductivities, but Cr₂O₃ at 3.4 times.", "The strongest bonds set the cubic forces' share, which says little of a loosely held atom.", "The carriers' medians are weighted by the heat that each mode carries, and that of the free path needn't be the product of the other two. These medians follow whichever modes still carry the heat, so more scattering can raise them.", "Branches are counted from the lowest at each wavevector.", "The phonons' mesh has 910 wavevectors, and a listed mode's share of the heat is that of all its equivalent wavevectors together. The modes nearest Γ also stand for the longer waves that the mesh misses, so their shares, and those of the lowest frequencies, depend on the mesh.", "Tunnelling between branches is in the conductivity, and is left out of the shares of the heat and of the medians.", "An element's sites are numbered in the order in which the structure lists them.", "The heat capacity and the diffusivity too are the vibrations' alone.", "Wavevectors q are in the reciprocal axes of the conventional cell.", "The remaining notes are on the crystal's structure and ground state.", "r²SCAN can choose the wrong magnetic order, or give one to a crystal that really has none."], "caution": "The crystal's structure or ground state is in some doubt; see the notes after the results.", "structure": {"cell": {"a": 12.261, "b": 4.959, "c": 8.224, "beta": 130.26}, "sites": [["Ba", "4i", 0.0839, 0, 0.3607], ["Ca", "4i", 0.3094, 0, 0.1632], ["Co", "4i", 0.3733, 0, 0.8794], ["N", "4i", 0.1929, 0, 0.7877], ["N", "4i", 0.4878, 0, 0.8111]], "relaxed_in": "r²SCAN", "starting_structure": "a calculated one, made by putting other elements into a structure from the Materials Project or the Crystallography Open Database and relaxing it with the learned potential PET-OMat"}, "values": {"conductivity_W_per_m_K": 4.9, "conductivity_by_axis_W_per_m_K": {"a": 6.0, "b": 5.0, "c": 4.4}, "principal_conductivities_W_per_m_K": [3.5, 5.0, 6.0], "isotopically_pure_conductivity_W_per_m_K": 4.9, "conductivity_in_100_nm_grains_W_per_m_K": 3.1, "conductivity_by_axis_within_one_100_nm_grain_W_per_m_K": {"a": 3.9, "b": 3.1, "c": 2.8}, "frequency_below_which_heat_is_carried_in_100_nm_grains_cm-1": {"50%": 58, "90%": 144}, "percent_of_heat_by_the_lowest_three_branches_in_100_nm_grains": 70, "lattice_thermal_diffusivity_mm2_per_s": 2.6, "isochoric_heat_capacity_MJ_per_m3_K": 1.85, "heat_carriers": {"median_free_path_nm": 43, "median_speed_km_per_s": 2.2, "median_lifetime_ps": 15, "percent_of_heat_capacity_that_carries_half_the_heat": 1.1}, "frequency_below_which_heat_is_carried_cm-1": {"50%": 46, "90%": 108}, "percent_of_heat_by_frequency_cm-1": {"0 to 20": 14, "20 to 40": 30, "40 to 60": 23, "60 to 80": 15, "80 to 100": 6, "100 to 120": 3, "120 to 140": 2, "140 to 160": 1, "160 to 180": 1, "over 180": 4}, "percent_of_heat_by_branch": {"1": 27, "2": 29, "3": 24, "4": 5, "5": 2, "6": 2, "7 to 30": 10}, "modes_that_carry_the_most_heat": [{"branch": 2, "at": "q = (0, 1/13, 0)", "equivalent_wavevectors": 2, "frequency_cm-1": 13, "speed_km_per_s": 2.5, "lifetime_ps": 420, "percent_of_heat": 3.9}, {"branch": 3, "at": "q = (1/5, 1/13, −1/7)", "equivalent_wavevectors": 4, "frequency_cm-1": 37, "speed_km_per_s": 4.4, "lifetime_ps": 46, "percent_of_heat": 2.8}, {"branch": 3, "at": "q = (1/5, 0, −1/7)", "equivalent_wavevectors": 2, "frequency_cm-1": 30, "speed_km_per_s": 5.0, "lifetime_ps": 54, "percent_of_heat": 2.5}, {"branch": 1, "at": "q = (1/5, 0, 0)", "equivalent_wavevectors": 2, "frequency_cm-1": 17, "speed_km_per_s": 2.4, "lifetime_ps": 170, "percent_of_heat": 2.0}, {"branch": 1, "at": "q = (1/5, 0, −1/7)", "equivalent_wavevectors": 2, "frequency_cm-1": 12, "speed_km_per_s": 2.0, "lifetime_ps": 250, "percent_of_heat": 2.0}, {"branch": 1, "at": "q = (0, 1/13, 0)", "equivalent_wavevectors": 2, "frequency_cm-1": 10, "speed_km_per_s": 2.0, "lifetime_ps": 320, "percent_of_heat": 1.9}, {"branch": 3, "at": "q = (0, 1/13, 1/7)", "equivalent_wavevectors": 4, "frequency_cm-1": 40, "speed_km_per_s": 4.3, "lifetime_ps": 30, "percent_of_heat": 1.8}, {"branch": 3, "at": "q = (1/5, 1/13, 0)", "equivalent_wavevectors": 4, "frequency_cm-1": 39, "speed_km_per_s": 4.3, "lifetime_ps": 30, "percent_of_heat": 1.8}], "heat_capacity_weighted_anharmonic_linewidth_percent_of_frequency": 2.3, "cubic_forces_at_classical_thermal_displacements_percent_of_harmonic": 24, "four_phonon_percent_of_heat_carrying_phonons_scattering": 5, "tunnelling_percent_of_conductivity": 3}, "ground_state": {"method": "r²SCAN", "program": "dft", "energy_above_hull_meV_per_atom": 55, "magnetic_order": "antiferromagnetic"}, "notes_on_the_results": {"notes": ["The direction of the lowest principal value lies 5° from the normal to a and b.", "The conductivity would be 5% higher without four-phonon scattering, and 2% lower in the relaxation-time approximation.", "Our own correction for the longest sound waves, which phono3py's mesh samples poorly, gives 12% of the conductivity.", "The grains' walls are taken to scatter every phonon. The conductivity in grains includes 0.14 W/(m K) of tunnelling, which was calculated again with the walls' scattering added to the modes' widths. The values by axis within one grain include tunnelling.", "By the fitted force constants, the lowest optical mode at Γ is 68 cm⁻¹, moving the atoms mostly along b, with 67% of its kinetic energy on Ba, 19% on Co and 12% on N (10% on N2); and the lowest mode of the waves that double the cell, at q = (0, 0, 1/2), is 48 cm⁻¹, moving the atoms mostly along a, with 34% of its kinetic energy on Ba, 30% on Co, 21% on Ca and 14% on N. A mode can be low because its atoms are heavy, so these shares needn't show which atom is held most loosely.", "A separate calculation of its harmonic spectrum, by frozen waves, found no imaginary mode at its own wavevectors.", "The remaining notes are on the crystal's structure and ground state.", "Without a U, the gap in r²SCAN of a compound with moments on an open d shell can be several times too narrow."]}, "run_times": {"this_property": ["Drawing of randomly displaced supercells: 1 s on 4 vCPUs (AMD EPYC).", "r²SCAN single point, 146 runs (spin-polarised): from 32 s (30 atoms, 40 k-points) to 3.2 min (50 atoms, 60 k-points) on 16 vCPUs, summing to 2.7 h.", "PBEsol+U single point, 6 runs (10 atoms, spin-polarised): from 8 s (30 k-points, light settings) to 55 s (240 k-points) on 4 vCPUs (AMD EPYC), summing to 2.6 min.", "PBEsol+U search for the lowest filling of the orbitals, 2 runs (10 atoms, 18 k-points, spin-polarised, light settings): 7 to 12 s each on 4 vCPUs (AMD EPYC).", "PBEsol+U relaxation (10 atoms, 96 k-points, spin-polarised, 6 steps): 19 s on 16 vCPUs (AMD EPYC).", "PBEsol+U single point with band energies, 3 runs (10 atoms, 240 k-points, spin-polarised): from 17 s (bands at 34 k-points) to 33 s (bands at 208 k-points) on 16 vCPUs (AMD EPYC), summing to 75 s.", "PBEsol+U DFPT permittivity and Born charges with their ground state (10 atoms, 144 k-points, further k-points of its own for the field's response, spin-polarised): 77 s on 16 vCPUs (AMD EPYC).", "phono3py and FourPhonon, phonon Boltzmann transport with three-phonon scattering and randomly sampled four-phonon processes, after a fit of force constants to given forces (10 atoms, 910 three-phonon q-points): 4.9 min on 16 vCPUs (AMD EPYC).", "Together these used 45 vCPU-hours."]}}